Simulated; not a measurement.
{"formula": "SnV4O12", "space_group": "C2", "property": "elastic stiffness", "method": {"name": "r²SCAN, from the stresses under strains of about 1% with the atoms relaxed, at 0 K", "program": "dft", "known_error": "In our tests of r²SCAN on semiconductors and insulators without moments, the bulk modulus was typically 6% from the measured one (167 crystals), and the shear modulus 4%, mostly too high (57)."}, "notes": ["The constants are the independent ones, in Voigt's notation, with x along a and y in the plane of a and b.", "The first three moduli are a polycrystal's, as Hill's means of Reuss's and Voigt's bounds, and they give the sound speeds and the Debye temperature. The hydrostatic bulk modulus is a single crystal's, in the limit of zero pressure. The minimum conductivity is Cahill's estimate of what vibrations alone would carry in the same solid fully disordered, at high temperature, and isn't the crystal's.", "An elastically stable crystal can still have unstable vibrations.", "The values leave out spin–orbit coupling.", "The remaining notes are on the crystal's structure and ground state.", "In our tests on thirteen oxides of pentavalent V, the gap in r²SCAN was from 13% narrower than the measured one to 30% wider, and more often wider."], "structure": {"cell": {"a": 10.219, "b": 8.897, "c": 5.867, "beta": 110}, "sites": [["Sn", "2a", 0, -0.0071, 0], ["V", "4c", 0.1966, 0.3287, 0.9781], ["V", "4c", 0.209, 0.5084, 0.4951], ["O", "4c", 0.1163, -0.0001, 0.3557], ["O", "4c", 0.1297, 0.8295, 0.9466], ["O", "4c", 0.1349, 0.4262, 0.7041], ["O", "4c", 0.1332, 0.1519, 0.9425], ["O", "4c", 0.1496, 0.4215, 0.198], ["O", "4c", 0.1667, 0.6805, 0.4633]], "relaxed_in": "r²SCAN", "starting_structure": "a calculated one from the Materials Project"}, "values": {"bulk_modulus_GPa": 44.8, "shear_modulus_GPa": 23.1, "young_modulus_GPa": 59.2, "poisson_ratio": 0.28, "elastically_stable": true, "elastic_constants_GPa": {"C11": 85.4, "C12": 40.8, "C13": 21.8, "C22": 60.2, "C23": 23.0, "C33": 92.6, "C44": 16.8, "C55": 20.2, "C66": 38.0, "C15": -7.6, "C25": 0.3, "C35": -3.1, "C46": 0.6}, "density_g_per_cm3": 3.41, "hydrostatic_bulk_modulus_GPa": 44.2, "bulk_modulus_bounds_GPa": [44.2, 45.5], "shear_modulus_bounds_GPa": [21.1, 25.2], "universal_anisotropy_index": 0.99, "bulk_over_shear_modulus": 1.94, "young_moduli_along_x_y_z_GPa": [54.4, 38.0, 82.8], "linear_compressibilities_along_x_y_z_per_TPa": [5.21, 10.4, 7.1], "longitudinal_sound_speed_km_per_s": 4.71, "transverse_sound_speed_km_per_s": 2.61, "mean_sound_speed_km_per_s": 2.9, "debye_temperature_K": 352, "minimum_lattice_thermal_conductivity_W_per_m_K": 0.92}, "ground_state": {"method": "r²SCAN", "program": "dft", "energy_above_hull_meV_per_atom": 37, "magnetic_order": "none"}, "run_times": {"this_property": ["r²SCAN relaxation in a fixed cell for the elastic constants, 9 runs (17 atoms, 75 k-points): from 11 s (2 steps) to 29 s (6 steps) on 16 vCPUs (AMD EPYC), summing to 3.4 min."]}}